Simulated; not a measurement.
{"formula": "TlMnScBr6", "space_group": "P-31c", "property": "effective masses", "method": {"name": "r²SCAN+U+rVV10 without spin–orbit coupling or phonons, as the bare bands' conductivity masses, averaged over each edge's carriers at 300 K", "program": "The DFT code and BoltzTraP2 26.3.1"}, "notes": ["A carrier's mass is the harmonic mean over directions.", "The distance to the next band is the least at one k-point, among the states within 0.1 eV of the edge.", "Spin–orbit coupling on its heavy atoms can change the masses markedly.", "The moments are held in their order, which a real crystal may have lost at 300 K. Another order, even of nearly the same energy, can halve or double a heavy mass.", "These masses can depend strongly on the U, and with the same U two codes differed by a quarter in one of our tests. Real carriers in such a crystal may hop as small polarons, which are left out.", "Coordinates of k are in the reciprocal axes of the conventional cell.", "The remaining notes are on the crystal's structure and ground state.", "In our tests on five chlorides and bromides, the gap in r²SCAN with a U was up to 1.5 eV too narrow.", "r²SCAN+U+rVV10 can choose the wrong magnetic order, or give one to a crystal that really has none."], "caution": "Some of these results are doubtful; see the notes after them.", "structure": {"cell": {"a": 6.921, "c": 14.003}, "sites": [["Tl", "2b", 0, 0, 0], ["Mn", "2c", "1/3", "2/3", 0.25], ["Sc", "2d", "2/3", "1/3", 0.25], ["Br", "12i", 0.0039, 0.3763, 0.6397]], "relaxed_in": "r²SCAN+U+rVV10 (U = 1.7 eV on Mn)", "starting_structure": "a calculated one from the Alexandria database"}, "values": {"electron_mass_mₑ": 4.3, "electron_masses_by_direction_mₑ": {"in the ab plane": 4.1, "along c": 4.7}, "electron_density_of_states_mass_mₑ": 6.6, "effective_density_of_conduction_states_at_300_K_per_cm3": 4.2e+20, "conduction_bottom_at": "M", "distance_to_the_next_conduction_band_of_its_spin_eV": 0.01, "hole_mass_mₑ": 1.9, "hole_masses_by_direction_mₑ": {"in the ab plane": 1.7, "along c": 2.2}, "hole_density_of_states_mass_mₑ": 2.4, "effective_density_of_valence_states_at_300_K_per_cm3": 9.6e+19, "valence_top_at": "near k = (0.33, 0.33, 0.32)", "distance_to_the_next_valence_band_of_its_spin_eV": 0.28}, "ground_state": {"method": "r²SCAN+U+rVV10", "program": "dft", "energy_above_hull_meV_per_atom": 34, "magnetic_order": "antiferromagnetic", "kind_of_order_is_decided_in_this_method": false}, "notes_on_the_results": {"notes": ["The remaining notes are on the crystal's structure and ground state.", "The magnetic order is undecided, since the lowest states are too close to rank with confidence.", "The gap depends on the order: in r²SCAN+U+rVV10 and on the same k-points, another state, with a net moment of 5.0 μB per formula unit, has a gap that is 0.17 eV narrower."], "on_the_method": {"known_error": "We have no test on magnets or on bands as narrow as its electrons', whose masses depend strongly on the functional and the U, and whose real carriers often hop as small polarons."}}, "run_times": {"this_property": ["r²SCAN+U+rVV10 single point with band energies, 5 runs (18 atoms, 75 k-points, spin-polarised): from 24 s (bands at 17 k-points) to 4.9 min (bands at 320 k-points) on 16 vCPUs (Intel Xeon), summing to 13 min.", "BoltzTraP2, band interpolation and Boltzmann transport (18 atoms, 20 bands, 233 irreducible k-points): 4 s on 4 vCPUs (AMD EPYC).", "Together these used 3.4 vCPU-hours."]}}